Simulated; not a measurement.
{"title": "InF leaving (*As)₂(*AsH)InF, on bare InAs(110) (after 1 HF)", "sort": "desorption of a product", "process": "chemical etching, by neutral molecules or atoms in a vacuum, with no ions, light or solvent", "equation": "(*As)₂(*AsH)InF → the surface without it + InF(g)", "notation": "A star marks an atom that is bound to the rest of the solid, a dot a dangling bond, and (g) one molecule or atom in the gas.", "surface": "bare InAs(110). The surface had already been through *In + *As + HF(g) → *In–F + *As–H. Each earlier step gave the lowest such product that a search found, whatever its barrier.", "series": [{"series": "A surface atom desorbs with its end groups (the earlier steps: 1 × HF on one cation; what leaves with it: F)", "what_changes": "the surface and its site", "here": "bare InAs(110); In"}, {"series": "A surface atom desorbs with its end groups (the surface: bare InAs(110); the earlier steps: 1 × HX on one In; what leaves with it: X; the atom: In)", "what_changes": "the halogen X", "here": "F"}], "method": {"slab": "The slab was cut from the bulk crystal, with 5 atomic layers and a bare, relaxed back. The lowest 2 are held. For this record DFT relaxed all but the 24 held atoms of the slab's 62 (In₃₀As₃₀HF), in a periodic cell of 12.90 by 12.16 Å at 90° (1.57 nm²) that is 25 Å high.", "dft": "Plane-wave PAW DFT, with a cutoff of 570 eV (around which the plane waves fade out), a 2×2 mesh of k-points shifted from Γ by 0.5 and 0.5 of a step, Gaussian smearing of 0.01 eV and a dipole correction. Each gas is one molecule in a box, at the same cutoff. Structures were converged on r²SCAN+rVV10's own forces, to 0.03 eV/Å unless a doubt says otherwise, by our optimiser, in which a learned potential only chooses the next point. Each energy is then a single point with a search for lower electronic states, magnetic ones included. The values in HSE06-D3(BJ), rev-vdW-DF2 and RPBE are such single points on r²SCAN+rVV10's structures, and not those methods' own minima or saddles. RPBE has no dispersion term, so can put a state that dispersion binds, as it does a large adsorbed molecule, far too high.", "search": "Paths were searched with the potential PET-MAD (PET-MAD-S 1.6, learned from r²SCAN without spin), with D3(BJ) added. From 1 choice of reacting atoms it relaxed 95 poses with the bonds half made, tried to climb from 3 of them to saddles, and drove the bonds from 10 other starts, and found 10 paths, repeats included. 4 of the lowest paths were then tried in DFT. Each saddle has a negative curvature in DFT, and was followed down on both sides. A lower path, or another reaction altogether, may exist. Beside those counts, a second search from 21 new starts, with another learned potential, offered DFT two further paths. The lowest product was also sought by a second search, from new starts. ", "zero_point_terms": "They are harmonic, from the vibrations of 13 atoms at and around the reacting bonds, with all the others held."}, "known_errors": ["This sort of step hasn't been checked against measurements. Where 17 saddles from the same search were set against experiments, mostly for small molecules on silicon and metals, r²SCAN+rVV10's energy from the gas was off by 0.38 eV on average (70% of their mean size), and too low in 16.", "In a random 44 steps with a whole barrier, a harder search from another seed moved that by a mean 0.04 eV (3%), and lowered no highest saddle by over 0.05 eV, but in two it found only a barrier 0.3 or 0.5 eV (5 or 48%) higher. Of eight with a partial or stray path, it lowered one by 1.05 eV (75% of those barriers' mean). Of 11 with no barrier, it gave a saddle in one. ", "Energies are electronic ones, extrapolated to no smearing, with no zero-point, thermal or entropy terms and no spin–orbit coupling. They hold for this slab and coverage, and the slab's size wasn't varied for this case.", "A surface that earlier steps prepared may not be in its lowest form. "], "reacting_bonds": {"mechanism_searched": "The reacting In atom and its F are drawn away from every atom that holds them. They may rest on others before they desorb.", "site_and_mechanism": "directly", "bonds_to_break": ["In49–As43", "In49–As55", "In49–As59"]}, "outcome": "Two saddles were found on the path. The step's largest rise is from the surface before the step to the products apart. The group first moves to another site (In49–As58 and In51–F61 formed), so the saddles are those of that move, and not of its leaving. ", "values": [{"quantity": "barrier, for a move to another site", "definition": "The energy of saddle 1 less that of the surface before the step. It's the path's largest rise from a minimum to a later saddle.", "eV": {"r²SCAN+rVV10": 1.46, "HSE06-D3(BJ)": 1.7, "rev-vdW-DF2": 1.1, "RPBE": 1.33}, "agreement": "The slab's 3 methods with dispersion span 0.60 eV, or 41% of r²SCAN+rVV10's value.", "zero_point_term_to_add_eV": {"r²SCAN+rVV10": -0.04}}, {"quantity": "reverse barrier, for a move to another site", "definition": "The energy of saddle 1 less that of the path's end. It's the largest such rise on the way back from the path's end.", "eV": {"r²SCAN+rVV10": 0.54, "HSE06-D3(BJ)": 0.65, "rev-vdW-DF2": 0.68, "RPBE": 0.93}, "agreement": "The slab's 3 methods with dispersion span 0.14 eV, or 26% of r²SCAN+rVV10's value.", "zero_point_term_to_add_eV": {"r²SCAN+rVV10": -0.01}}, {"quantity": "largest rise", "definition": "Each method's own largest rise from one state to a later one, between the reactants and the products, among the states that it calculated. In r²SCAN+rVV10 it's from the surface before the step to the products apart.", "eV": {"r²SCAN+rVV10": 2.54, "HSE06-D3(BJ)": 2.7, "rev-vdW-DF2": 1.75, "RPBE": 1.33}, "agreement": "The slab's 3 methods with dispersion span 0.95 eV, or 37% of r²SCAN+rVV10's value.", "zero_point_term_to_add_eV": {"r²SCAN+rVV10": -0.05}}, {"quantity": "reaction energy", "definition": "The energy of the products apart less that of the surface before the step. It's negative where the step releases energy. The surface after is the lowest of 2 relaxed forms.", "eV": {"r²SCAN+rVV10": 2.54, "HSE06-D3(BJ)": 2.7, "rev-vdW-DF2": 1.75, "RPBE": 1.25}, "agreement": "The slab's 3 methods with dispersion agree on the sign, and span 0.95 eV, or 37% of r²SCAN+rVV10's value. RPBE, without dispersion, has the same sign as r²SCAN+rVV10.", "zero_point_term_to_add_eV": {"r²SCAN+rVV10": -0.05}}, {"quantity": "reaction energy before anything leaves, for a move to another site", "definition": "The energy of the path's end less that of the surface before the step.", "eV": {"r²SCAN+rVV10": 0.92, "HSE06-D3(BJ)": 1.05, "rev-vdW-DF2": 0.42, "RPBE": 0.4}, "agreement": "The slab's 3 methods with dispersion agree on the sign, and span 0.63 eV, or 68% of r²SCAN+rVV10's value. RPBE, without dispersion, has the same sign as r²SCAN+rVV10.", "zero_point_term_to_add_eV": {"r²SCAN+rVV10": -0.03}}, {"quantity": "desorption energy of what leaves", "definition": "The energy of the products apart less that of the path's end. It includes the surface's relaxation afterwards, and no barrier to it was searched for.", "eV": {"r²SCAN+rVV10": 1.62, "HSE06-D3(BJ)": 1.66, "rev-vdW-DF2": 1.33, "RPBE": 0.85}, "agreement": "The slab's 3 methods with dispersion agree on the sign, and span 0.33 eV, or 20% of r²SCAN+rVV10's value. RPBE, without dispersion, has the same sign as r²SCAN+rVV10.", "zero_point_term_to_add_eV": {"r²SCAN+rVV10": -0.02}}], "notes": ["Where two minima follow each other on the path, the saddle between them wasn't located. They can differ in conformation or in bonding.", "No saddle was located between the path's start and intermediate 1. But a chain of 51 DFT points joins them, in steps of at most 0.45 Å for an atom and 0.15 Å for a bond, and in r²SCAN+rVV10 its top lies at +1.48 eV, against +1.46 eV for saddle 1.", "A separate search over sites and conformers found no product of this equation alone that lies more than 0.05 eV below this path's.", "In rev-vdW-DF2 the atoms' moments differ much from r²SCAN+rVV10's in saddle 1."], "states": {"about": "All of these are r²SCAN+rVV10's, unless a key names another method. An atom's number is its place in the cell, and a bonded neighbour is any atom within about 1.3 times the sum of the covalent radii, which at a saddle can be a mere contact. Energies count from the surface before the step, with any arriving gas far away. An imaginary wavenumber is from DFT's curvature along a direction that the optimiser's model gave, so its size is a lower limit. Stiff vibrations are the harmonic ones above 1300 cm⁻¹, of the atoms around the reacting bonds alone. Atoms' moments are Hirshfeld's. A slab's gap and edges are those of the whole thin slab at its k-points, surface states and underside included, so they aren't the material's own. Those points omit Γ, so they can overstate even the slab's gap, and serve only to compare states. Where a molecule has no bound empty level, its LUMO is a state of its box. The dipole is the whole cell's, and is positive where its positive end is on top.", "in_order": [{"state": "the surface before the step", "is": "a minimum", "energy_eV": 0.0, "lengths_Å": {"In49–As43": 2.63, "In49–As55": 2.73, "In49–As59": 2.6}, "stiff_vibrations_per_cm": [2190], "bonded_neighbours_Å": {"As43": "In28 2.61, In49 2.63, In39 2.63, In37 2.63", "In49": "F61 1.98, As59 2.60, As43 2.63, As55 2.73", "As55": "H62 1.51, In51 2.63, In40 2.66, In49 2.73", "As59": "In53 2.59, In49 2.60, In38 2.64"}, "bader_charges_e": {"As43": -0.84, "In49": 1.15, "As55": -0.35, "As59": -0.66}, "gap_eV": {"r²SCAN+rVV10": 1.73, "HSE06-D3(BJ)": 2.05}, "band_edges_from_the_vacuum_eV": {"r²SCAN+rVV10": {"highest_filled": -5.65, "lowest_empty": -3.92}, "HSE06-D3(BJ)": {"highest_filled": -5.81, "lowest_empty": -3.76}}, "dipole_e_Å": -0.22}, {"state": "the path's start", "is": "a minimum", "energy_eV": 0.0, "lengths_Å": {"In49–As43": 2.63, "In49–As55": 2.74, "In49–As59": 2.6}}, {"state": "intermediate 1", "is": "a minimum", "energy_eV": 1.44, "lengths_Å": {"In49–As43": 2.89, "In49–As55": 2.88, "In49–As59": 4.11}, "other_bonds_since_the_reactants": "In49–As56 and In51–F61 formed"}, {"state": "saddle 1", "is": "a saddle", "energy_eV": 1.46, "lengths_Å": {"In49–As43": 3.01, "In49–As55": 2.93, "In49–As59": 3.92}, "imaginary_wavenumber_per_cm": 56, "stiff_vibrations_per_cm": [2155], "bonded_neighbours_Å": {"As43": "In37 2.65, In28 2.65, In39 2.71, In49 3.01", "In49": "F61 2.23, As55 2.93, As43 3.01, As56 3.09", "As55": "H62 1.52, In40 2.64, In51 2.65, In49 2.93", "As59": "In53 2.60, In38 2.65"}, "bader_charges_e": {"As43": -0.71, "In49": 0.83, "As55": -0.33, "As59": -0.44}, "moments_muB": {"cell": 0.0, "As59": 0.55, "In49": -0.26}, "gap_eV": {"r²SCAN+rVV10": 0.35, "HSE06-D3(BJ)": 0.55}, "dipole_e_Å": 0.07, "other_bonds_since_the_reactants": "In49–As56 and In51–F61 formed"}, {"state": "intermediate 2", "is": "a minimum", "energy_eV": 0.96, "lengths_Å": {"In49–As43": 4.15, "In49–As55": 3.17, "In49–As59": 4.26}, "other_bonds_since_the_reactants": "As43–As59, In49–As56 and In51–F61 formed"}, {"state": "saddle 2", "is": "a saddle", "energy_eV": 1.07, "lengths_Å": {"In49–As43": 5.71, "In49–As55": 4.57, "In49–As59": 6.11}, "imaginary_wavenumber_per_cm": 21, "stiff_vibrations_per_cm": [2122], "bonded_neighbours_Å": {"As43": "As59 2.58, In28 2.63, In37 2.66, In39 2.84", "In49": "F61 2.17, As56 3.06", "As55": "H62 1.53, In40 2.62, In51 2.64", "As59": "As43 2.58, In53 2.68, In38 2.77"}, "bader_charges_e": {"As43": -0.61, "In49": 0.72, "As55": -0.24, "As59": -0.33}, "gap_eV": {"r²SCAN+rVV10": 1.2, "HSE06-D3(BJ)": 1.55}, "dipole_e_Å": 0.28, "other_bonds_since_the_reactants": "In49–As56 and In51–F61 formed"}, {"state": "the path's end", "is": "a minimum", "energy_eV": 0.92, "lengths_Å": {"In49–As43": 6.67, "In49–As55": 5.48, "In49–As59": 7.41}, "stiff_vibrations_per_cm": [2119], "bonded_neighbours_Å": {"As43": "As59 2.57, In28 2.63, In37 2.66, In39 2.84", "In49": "F61 2.17, As58 3.10, As56 3.27", "As55": "H62 1.53, In40 2.62, In51 2.63", "As59": "As43 2.57, In53 2.68, In38 2.77"}, "bader_charges_e": {"As43": -0.6, "In49": 0.71, "As55": -0.21, "As59": -0.32}, "gap_eV": {"r²SCAN+rVV10": 1.22, "HSE06-D3(BJ)": 1.57}, "dipole_e_Å": 0.19, "other_bonds_since_the_reactants": "As43–As59, In49–As56, In49–As58 and In51–F61 formed"}, {"state": "the surface after the step", "is": "a minimum", "stiff_vibrations_per_cm": [2121], "bonded_neighbours_Å": {"As43": "As59 2.57, In28 2.63, In37 2.66, In39 2.84", "As55": "H62 1.53, In51 2.60, In40 2.65", "As59": "As43 2.57, In53 2.67, In38 2.77"}, "bader_charges_e": {"As43": -0.6, "As55": -0.2, "As59": -0.32}, "gap_eV": {"r²SCAN+rVV10": 1.26, "HSE06-D3(BJ)": 1.6}, "band_edges_from_the_vacuum_eV": {"r²SCAN+rVV10": {"highest_filled": -5.37, "lowest_empty": -4.11}, "HSE06-D3(BJ)": {"highest_filled": -5.5, "lowest_empty": -3.9}}, "dipole_e_Å": 0.04, "other_bonds_since_the_reactants": "As43–As59 formed"}, {"state": "the leaving gas", "is": "a molecule of InF", "bonded_neighbours_Å": {"In49": "F61 1.99"}, "bader_charges_e": {"In49": 0.77}, "homo_lumo_gap_eV": {"r²SCAN+rVV10": 4.72, "HSE06-D3(BJ)": 5.19}}]}, "structures": {"about": "Positions in Å of the reacting groups and the atoms that hold them, with the vacuum along +z. The minima and saddles are r²SCAN+rVV10's. The slab is periodic in its plane, so two bonded atoms may be printed a cell apart.", "the path's start": "In28 4.28 12.16 10.57; In37 2.17 9.08 12.79; In38 2.17 15.12 12.83; In39 6.40 9.09 12.82; In40 6.43 15.23 12.67; As43 4.29 10.65 12.70; In49 4.02 12.19 14.81; In51 8.80 12.49 14.38; In53 0.02 12.60 14.45; As55 6.41 13.52 14.70; As56 6.46 7.83 15.15; As58 10.76 7.80 15.11; As59 2.12 13.93 15.19; F61 4.27 10.91 16.30; H62 6.58 14.47 15.86", "saddle 1": "In28 4.29 12.15 10.62; In37 2.21 9.16 12.79; In38 2.20 15.04 12.81; In39 6.36 9.16 12.62; In40 6.44 15.22 12.71; As43 4.25 10.84 12.93; In49 5.66 10.85 15.59; In51 8.78 12.33 14.57; In53 0.09 12.54 14.37; As55 6.43 13.55 14.75; As56 6.38 7.90 15.00; As58 10.77 7.88 15.10; As59 2.62 13.12 14.59; F61 7.86 10.94 15.94; H62 6.83 14.47 15.89", "saddle 2": "In28 4.26 12.17 10.55; In37 2.12 9.09 12.71; In38 2.40 14.92 12.76; In39 6.33 9.37 12.89; In40 6.59 15.04 12.85; As43 3.99 10.98 12.88; In49 7.42 9.64 17.24; In51 9.00 12.45 14.66; In53 0.35 12.43 14.28; As55 6.63 13.56 15.02; As56 6.46 7.77 15.02; As58 10.77 7.76 15.09; As59 3.00 12.79 14.42; F61 8.81 10.88 16.12; H62 7.20 14.74 15.81", "the path's end": "In28 4.25 12.17 10.55; In37 2.12 9.10 12.71; In38 2.42 14.92 12.75; In39 6.33 9.37 12.94; In40 6.59 15.02 12.85; As43 3.99 10.98 12.89; In49 8.79 8.97 17.06; In51 9.02 12.48 14.69; In53 0.36 12.45 14.27; As55 6.66 13.60 15.06; As56 6.47 7.78 15.09; As58 10.73 7.69 15.02; As59 3.01 12.79 14.43; F61 9.03 10.93 16.16; H62 7.26 14.81 15.79"}, "run_times": ["search for the lowest product with the learned potential PET-MAD and D3(BJ), 2 runs (62 atoms): 86 to 118 s each on 16 vCPUs (Intel Xeon).", "r²SCAN+rVV10 relaxation, with the learned potential PET-MAD choosing the steps, 9 runs (60 to 62 atoms): 108 to 469 s each on 16 vCPUs (AMD EPYC 9755, Intel Xeon).", "r²SCAN+rVV10 single point, with a search for lower electronic states, 18 runs (60 to 62 atoms): 153 to 586 s each on 16 vCPUs (AMD EPYC, AMD EPYC 9755, Intel Xeon).", "r²SCAN+rVV10 relaxation of a molecule in the DFT code, with the learned potential PET-MAD choosing the steps, 3 runs (2 atoms): 11 to 20 s each on 8 vCPUs (AMD EPYC, AMD EPYC 9755).", "r²SCAN+rVV10 single point of a molecule in the DFT code, with a search for lower electronic states, 3 runs (2 atoms): 17 to 31 s each on 8 vCPUs (AMD EPYC, AMD EPYC 9755, Intel Xeon).", "relaxations with the learned potential PET-MAD and D3(BJ) (62 atoms): 41 s on 8 vCPUs (Intel Xeon).", "search for the step's paths with the learned potential PET-MAD and D3(BJ) (62 atoms): 851 s on 16 vCPUs (AMD EPYC).", "starts for a second search with the learned potential PET-MAD and D3(BJ) (62 atoms): 61 s on 8 vCPUs (Intel Xeon).", "searches for saddles and their ends with a learned potential, and not DFT (62 atoms): 114 s on one shared H100.", "single points on a second search's paths with the learned potential PET-MAD and D3(BJ) (62 atoms): 49 s on 4 vCPUs (AMD EPYC).", "r²SCAN+rVV10 search for saddles and their ends in the DFT code, with the learned potential PET-MAD choosing the steps (62 atoms): 11,858 s on 16 vCPUs (AMD EPYC).", "first guesses at the step's saddles with the learned potential PET-MAD and D3(BJ) (62 atoms): 86 s on 16 vCPUs (Intel Xeon).", "relaxations with a learned potential, and not DFT (60 atoms): 6 s on one shared H100.", "checks of the proposed structures with the learned potential PET-MAD and D3(BJ) (62 atoms): 19 s on 8 vCPUs (AMD EPYC).", "rev-vdW-DF2 single point of a molecule in the DFT code, with a search for lower electronic states, 2 runs (2 atoms): 34 to 92 s each on 8 vCPUs (AMD EPYC 9755, Intel Xeon).", "RPBE single point of a molecule in the DFT code, with a search for lower electronic states, 2 runs (2 atoms): 15 to 76 s each on 8 vCPUs (AMD EPYC 9755, Intel Xeon).", "HSE06-D3(BJ) single point of a molecule in the DFT code, with a search for lower electronic states, 2 runs (2 atoms): 30 to 84 s each on 8 vCPUs (AMD EPYC 9755, Intel Xeon).", "rev-vdW-DF2 single point, with a search for lower electronic states (62 atoms): 109 s on 16 vCPUs (AMD EPYC).", "RPBE single point, with a search for lower electronic states (62 atoms): 127 s on 16 vCPUs (Intel Xeon).", "HSE06-D3(BJ) single point, with a search for lower electronic states (62 atoms): 27 s on one H100.", "rev-vdW-DF2 single points on 3 structures in the DFT code, with a search for lower electronic states (62 atoms): 1,108 s on 16 vCPUs (Intel Xeon).", "RPBE single points on 3 structures in the DFT code, with a search for lower electronic states (62 atoms): 731 s on 16 vCPUs (Intel Xeon).", "HSE06-D3(BJ) single points on 3 structures in the DFT code, with a search for lower electronic states (62 atoms): 101 s on one H100.", "r²SCAN+rVV10 force constants by finite differences in the DFT code, 8 runs (60 to 62 atoms): 1,064 to 10,756 s each on 16 vCPUs (AMD EPYC, AMD EPYC 9755, Intel Xeon, Intel Xeon 6975P-C).", "r²SCAN+rVV10 force constants by finite differences in the DFT code, 2 runs (2 atoms): 62 to 120 s each on 8 vCPUs (AMD EPYC 9755, Intel Xeon).", "r²SCAN+rVV10 search for a saddle and its ends in the DFT code, with the learned potential PET-MAD choosing the steps, 3 runs (62 atoms): 1,734 to 5,342 s each on 16 vCPUs (AMD EPYC 9755, Intel Xeon 6975P-C).", "r²SCAN+rVV10 chain of points between two minima in the DFT code, with the learned potential PET-MAD choosing the steps (62 atoms): 14,093 s on 16 vCPUs (Intel Xeon 6975P-C).", "rev-vdW-DF2 single points on 4 structures in the DFT code, with a search for lower electronic states (62 atoms): 2,182 s on 16 vCPUs (AMD EPYC 9755).", "RPBE single points on 4 structures in the DFT code, with a search for lower electronic states (62 atoms): 1,340 s on 16 vCPUs (Intel Xeon Platinum 8124M).", "HSE06-D3(BJ) single points on 4 structures in the DFT code, with a search for lower electronic states (62 atoms): 105 s on one H100."]}